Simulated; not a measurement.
{"formula": "Sr2Ag4SbAs3", "space_group": "P-4m2", "property": "band gap", "method": {"name": "HSE06, without phonons or spin–orbit coupling, but for the values that name the coupling", "program": "dft", "known_error": "In our tests HSE06 closed several narrow gaps, of up to 0.3 eV, and an optical one of 0.75 eV. A zero can also be false where the real crystal has a lower symmetry."}, "structure": {"cell": {"a": 4.468, "c": 11.617}, "sites": [["Sr", "2g", 0, 0.5, 0.2305], ["Ag", "1a", 0, 0, 0], ["Ag", "1b", 0.5, 0.5, 0], ["Ag", "2g", 0, 0.5, 0.6453], ["Sb", "1c", 0.5, 0.5, 0.5], ["As", "1d", 0, 0, 0.5], ["As", "2g", 0, 0.5, 0.8641]], "relaxed_in": "r²SCAN", "starting_structure": "a calculated one from the Alexandria database"}, "values": {"band_gap_eV": 0.0, "band_gap_with_spin_orbit_eV": 0.0}, "ground_state": {"method": "r²SCAN", "program": "dft", "energy_above_hull_meV_per_atom": 62, "band_gap_eV": 0.0, "band_gap_with_spin_orbit_eV": 0.0, "magnetic_order": "none"}, "notes_on_the_results": {"notes": ["When HSE06 is made self-consistent with spin–orbit coupling, there is still no gap."]}, "run_times": {"this_property": ["HSE06 single point with band energies (10 atoms, 72 k-points, bands at 8 k-points): 43 s on 16 vCPUs (AMD EPYC).", "r²SCAN+SOC single point with band energies (10 atoms, 128 k-points, with a search for the band edges over many further k-points): 23 s on 16 vCPUs (AMD EPYC).", "HSE06+SOC single point with band energies (10 atoms, 72 k-points, bands at 2 k-points): 2.2 min on 32 vCPUs (AMD EPYC).", "Together these used 90 vCPU-minutes."]}}